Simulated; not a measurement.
{"kind": "the pinning of a ferroelectric domain wall by a point defect", "material": "HfO₂", "phase": "the polar orthorhombic phase (Pca2₁), with its long axis a, its polar and spacer layers of oxygen stacked along b, and its polar axis c. Its non-polar parent is taken as the cubic fluorite", "condition": "a bulk crystal strained across its polar axis, by −2% in both directions, with c relaxed, as in a film", "wall": "180° wall on (010), with the tetragonal pattern reversed and the polar layers in register, which is locally Pbca", "domains": "B is A under the operation (a,b,−c) about a cation's site of the cubic fluorite. The tetragonal pattern is the oxygen columns' alternating shift along a.", "route": "As the wall moves, the threefold oxygens pass through the cations' plane, into the next tetrahedron along c. A layer that is half switched shears towards the monoclinic phase, and isn't counted as a form of this wall.", "defect": "a vacancy of O, neutral", "site": "at (0.25, 0.75, 0.25) of the non-polar parent's cell. The oxygen's site has 3 cation neighbours in A and 3 in B", "method": "Plane-wave PAW DFT at 0 K, with no applied field and no zero-point energy, in our DFT code, whose builds are named with the runs below. The main method is r²SCAN+rVV10, on whose forces the structures were relaxed. The periodic cell has 168 sites and two walls, and is 34 Å long. Its vectors are held at the clean cell's, midway through a step. The defect repeats every 7.2 Å along the wall, one to 52 Å², and every energy is for that area. One wall was put at 4 places, 4.9 Å apart. At each, the defect began on its own site, wherever the switching had carried that, and its diffusion wasn't searched. Deep in a domain the defect lies 12.3 Å or more from either wall. Each time DFT relaxed it, the learned potential PET-MAD then relaxed 11 shaken copies, and DFT tried the lowest other forms that it found, and those from the wall's other places, if any. PET-MAD also relaxed up to 22 starts each time with one nearby oxygen moved by about 1 Å. DFT tried up to three low forms from those, and any like forms from the other places, short of a hop, which lowered none of the structures. Switching carries the defect along, and a wall that leaves it behind wasn't calculated. A wall's stated distance leaves out any slide or lean of under a fifth of a step. At its lowest place, the host's moves and any empty site count from a clean cell whose wall lies only about there, which can shift them by 0.1 Å or more. A climbing elastic band joins each place to the next. It began on the clean wall's path, and on another too where PET-MAD found a lower one from other orders of the moving rows. The values in r²SCAN, PBEsol, LDA and HSE06 are single points on the main method's structures, stretched to each one's own lattice, which tend to agree better than separate relaxations would. Our DFT code's energies are on a shifted 2×2×1 k-mesh, at a cutoff of 540 eV (510 in HSE06). Its search for lower electronic states was on for each of those points. They began as closed shells, and all of the main method's were also tested with spin.", "numerical_checks": "For 55 cases in AlN, GaN and ZnO, a cell of 1.5 or 2 times the area, with longer columns, changed 54 bindings by 0.012 eV on average (7% of their mean size, and 0.15 eV at most, though some under 0.04 eV rose by half or more), and one by 0.22 eV, or 46% (GaN's N vacancy with a charge of +3, which took another form in the wider cell). But the barrier through the defect, less the clean wall's, fell in 46 of the 47 that have one, on average by about 100% of its mean size, and in nine enough to change its sign. For three defects in PbTiO₃, at 2.25 times the area, those two changes were 27% and 87%. For six at HfO₂'s Pbca wall, at twice the area, they were 7% and 104%, and for a charged vacancy the second changed sign. At another of HfO₂'s (010) walls three bindings fell by 8 to 38%, most for a charged vacancy that had held the wall partway through a step. So barriers, and such bindings, hold only for the cell that is named. Other walls of fluorites, and the niobates, hadn't been compared so. In 16 cases VASP's bindings on the same structures differed by 4% on average. Three times as many shaken copies changed none of 15 defects in AlN, HfO₂ and PbTiO₃ by over 1 meV, but shakes can miss a lower form altogether. Only fluorites can have had such starts, and the method says if they did. ", "series": ["The 180° wall on (010), with the tetragonal pattern reversed and the polar layers in register, which is locally Pbca, moving so that the threefold oxygens pass through the cations' plane, into the next tetrahedron along c, in HfO₂, a bulk crystal strained across its polar axis, by −2% in both directions, with c relaxed, as in a film, with a defect at (0.25, 0.75, 0.25) of the non-polar parent's cell, in a supercell of 168 sites, changing the defect", "The 180° wall on (010), with the tetragonal pattern reversed and the polar layers in register, which is locally Pbca, moving so that the threefold oxygens pass through the cations' plane, into the next tetrahedron along c, in HfO₂, with a vacancy of O, neutral, at (0.25, 0.75, 0.25) of the non-polar parent's cell, changing the biaxial strain"], "lab_check": "No measured wall energy, barrier or binding energy was found for HfO₂ or ZrO₂, so these values are unchecked. Of the first twelve 180° walls calculated in Hf₀.₅Zr₀.₅O₂, the main method's lowest is the one that is locally Pbca, which is the one that has been imaged (PMC8814215). That is a weak test, since earlier calculations agree. A preprint's line scans find more La at two of HfO₂'s walls than in the domains (arXiv:2603.15041), and our mark, set beforehand, was that La paired with a vacancy binds by over 0.05 eV at more than half of the walls. It does so at four of the six that were calculated, one of them by only 0.07 eV, and the other two give no binding, since the vacancy hops. That too is weak, as it tests only a sign, and our rule for telling a hop was settled after those runs.", "frame": "The wall lies in the xy plane, with the domain A above it and B below, and a step moves it upwards, so that B grows. From the non-polar parent, A's cations are shifted against its anions towards +x, and B's towards −x, and at a 90° wall both towards +z as well. A row is a line of atoms along x.", "meanings": "The binding energy is how far the lowest of the wall's places lies below the defect deep in the domain that it prefers. It's about zero or negative for a defect that repels the wall. It's counted from the named site, and another may be far lower even in a domain. The highest climb is the largest rise from any place to a later one as the wall passes, where steps beyond those calculated are taken to have the clean barrier.", "binding_energy_eV": {"r²SCAN+rVV10": 0.017, "r²SCAN": 0.018, "PBEsol": 0.018, "LDA": 0.019, "HSE06": 0.018}, "energy_deep_in_B_less_that_deep_in_A_eV": {"r²SCAN+rVV10": 0.0, "r²SCAN": 0.0, "PBEsol": -0.001, "LDA": -0.001, "HSE06": 0.0}, "clean_wall's_barrier_eV": {"r²SCAN+rVV10": 0.739, "r²SCAN": 0.758, "PBEsol": 0.724, "LDA": 0.775, "HSE06": 0.831}, "barrier_of_the_step_through_the_defect_upwards_and_downwards_eV": {"r²SCAN+rVV10": [0.695, 0.617], "r²SCAN": [0.718, 0.642], "PBEsol": [0.684, 0.606], "LDA": [0.718, 0.636], "HSE06": [0.786, 0.715]}, "highest_climb_to_pass_the_defect_upwards_and_downwards_eV": {"r²SCAN+rVV10": [0.826, 0.809], "r²SCAN": [0.844, 0.826], "PBEsol": [0.807, 0.789], "LDA": [0.861, 0.842], "HSE06": [0.91, 0.892]}, "agreement": "Every method puts the defect's binding energy to the wall within 0.02 of zero. The methods agree on the sign of the barrier of the step through the defect, as the mean of its two directions, less the clean wall's, and span 19% of the largest value. The methods agree on the sign of the highest climb to pass the defect, in the harder direction, less the clean wall's barrier, and span 8% of the largest value.", "as_the_wall_passes": {"states": ["defect deep in A", "wall 7.4 Å below the defect", "top of band 1", "wall 2.5 Å below the defect", "top of band 2", "wall 2.4 Å above the defect", "top of band 3", "wall 7.4 Å above the defect", "defect deep in B"], "energies_eV": {"r²SCAN+rVV10": [0.0, 0.0, 0.736, -0.017, 0.677, 0.06, 0.809, 0.001, 0.0], "r²SCAN": [0.0, 0.0, 0.755, -0.018, 0.7, 0.058, 0.826, 0.001, 0.0], "PBEsol": [0.0, 0.0, 0.726, -0.018, 0.666, 0.06, 0.789, 0.0, -0.001], "LDA": [0.0, 0.001, 0.778, -0.02, 0.699, 0.063, 0.841, 0.0, -0.001], "HSE06": [0.0, -0.001, 0.826, -0.018, 0.768, 0.053, 0.893, 0.001, 0.0]}}, "in_r²SCAN+rVV10": {"clean_wall_energy_mJ_per_m2": -79, "single_domain": {"lattice_Å": {"a": 5.127, "b": 4.917, "c": 5.111}, "tensile_stress_GPa": {"a": -11.0, "b": -10.3, "c": 0.0}, "change_of_polarisation_as_the_wall_passes_by_Berry_phases_µC_per_cm2": 133.8}, "deep_in_A": {"a vacancy of O": {"distances_of_the_nearest_counter_ions_from_the_empty_site_Å": [1.95, 2.07, 2.16, 3.26]}, "furthest_move_of_a_host_atom": "O, by 0.09 Å"}, "deep_in_B": {"a vacancy of O": {"distances_of_the_nearest_counter_ions_from_the_empty_site_Å": [1.95, 2.07, 2.17, 3.26]}, "furthest_move_of_a_host_atom": "O, by 0.09 Å"}, "at_the_lowest_of_the_wall's_places": {"a vacancy of O": {"distances_of_the_nearest_counter_ions_from_the_empty_site_Å": [1.95, 2.06, 2.18, 3.31]}, "furthest_move_of_a_host_atom": "O, by 0.09 Å"}}, "from_the_last_filled_level_to_the_first_empty_one_on_the_k-mesh_deep_in_A_deep_in_B_and_at_the_lowest_place_eV": {"r²SCAN+rVV10": [1.8, 1.8, 1.81], "HSE06": [2.41, 2.41, 2.42], "with_the_walls_and_no_defect": {"r²SCAN+rVV10": 5.1, "HSE06": 6.25}}, "structure_in_r²SCAN+rVV10": {"about": "The atoms within 3.9 Å of the defect at the lowest of the wall's places, in Å from it.", "atoms": ["Hf -0.640 0.781 -1.670", "Hf -0.667 -1.732 0.901", "Hf 1.921 0.469 0.918", "O 0.625 -0.686 2.196", "O 0.022 2.499 -0.755", "O -0.008 -2.530 -0.803", "O 0.637 1.866 1.822", "O 0.679 -0.576 -2.572", "O 2.572 -1.291 0.007", "O -2.582 -1.312 0.006", "O -2.561 1.265 -0.800", "O 2.566 1.257 -0.812", "O -1.923 -0.597 2.298", "O -1.871 -0.718 -2.589", "Hf 1.912 -2.094 -1.705", "O -1.921 1.982 1.833", "Hf -0.647 0.818 3.170", "Hf -3.180 0.462 0.929", "Hf -0.639 3.384 0.938", "O 0.649 1.846 -3.067", "O 0.640 -3.255 1.814"]}, "run_times": ["r²SCAN+rVV10 relaxation of the unit cell in our DFT code, with starts or steps proposed by the learned potential PET-MAD, and its Berry phases, 2 runs (12 atoms): 73 to 84 s each on 8 vCPUs (AMD EPYC).", "r²SCAN+rVV10 relaxations and elastic bands of a clean wall in our DFT code, with starts or steps proposed by the learned potential PET-MAD and a rough term for long-range fields (84 atoms): 1,574 s on 16 vCPUs (Intel Xeon).", "r²SCAN+rVV10 single points in our DFT code, with a search for lower electronic states, 3 runs (84 to 168 atoms): 430 to 9,230 s each on 16 vCPUs (AMD EPYC, Intel Xeon).", "r²SCAN+rVV10 relaxations and elastic bands of the clean wall in the defect's cell, in our DFT code, with starts or steps proposed by the learned potential PET-MAD (168 atoms): 6,698 s on 16 vCPUs (Intel Xeon).", "r²SCAN+rVV10 relaxations of the defect with the wall at one place, in our DFT code, with starts or steps proposed by the learned potential PET-MAD, 6 runs (167 atoms): 173 to 619 s each on 16 vCPUs (AMD EPYC, Intel Xeon).", "r²SCAN+rVV10 relaxations in our DFT code, where the defect's forms at the wall's places differed, from each other's: 10 s on 16 vCPUs (Intel Xeon).", "a search by the learned potential PET-MAD for forms of the defect with one anion moved far, and r²SCAN+rVV10 relaxations in our DFT code of any low ones, 6 runs: 209 to 587 s each on 16 vCPUs (AMD EPYC, Intel Xeon).", "r²SCAN+rVV10 elastic bands of one step of the wall, in our DFT code, with starts or steps proposed by the learned potential PET-MAD, 3 runs (167 atoms): 1,207 to 2,271 s each on 16 vCPUs (AMD EPYC, Intel Xeon).", "r²SCAN relaxation of the unit cell in our DFT code, with starts or steps proposed by the learned potential PET-MAD, and its Berry phases, 2 runs (12 atoms): 61 to 83 s each on 8 vCPUs (AMD EPYC).", "r²SCAN single points in our DFT code, with a search for lower electronic states, 2 runs (167 to 168 atoms): 668 to 1,697 s each on 16 vCPUs (AMD EPYC, Intel Xeon).", "PBEsol relaxation of the unit cell in our DFT code, with starts or steps proposed by the learned potential PET-MAD, and its Berry phases, 2 runs (12 atoms): 63 to 74 s each on 8 vCPUs (AMD EPYC).", "PBEsol single points in our DFT code, with a search for lower electronic states, 2 runs (167 to 168 atoms): 288 to 393 s each on 16 vCPUs (AMD EPYC, Intel Xeon).", "LDA relaxation of the unit cell in our DFT code, with starts or steps proposed by the learned potential PET-MAD, and its Berry phases, 2 runs (12 atoms): 55 to 128 s each on 8 vCPUs (AMD EPYC).", "LDA single points in our DFT code, with a search for lower electronic states, 2 runs (167 to 168 atoms): 174 to 366 s each on 16 vCPUs (AMD EPYC, Intel Xeon).", "HSE06 relaxation of the unit cell in our DFT code, with starts or steps proposed by the learned potential PET-MAD, 2 runs (12 atoms): 63 to 91 s each on 8 vCPUs (AMD EPYC, Intel Xeon).", "HSE06 single points in our DFT code, with a search for lower electronic states, 2 runs (167 to 168 atoms): 5,855 to 11,316 s each on 16 vCPUs (AMD EPYC, Intel Xeon)."]}